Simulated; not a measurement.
{"property": "capture of carriers at a defect's level", "host": "monoclinic HfO₂", "formula": "HfO2", "space_group": "P2_1/c", "defect": "Si on a site of Hf next to Ta on a site of Hf", "symbol": "Si_Hf–Ta_Hf", "level": "(+1/0)", "method": "Every value is calculated by DFT, and not measured, in our plane-wave PAW DFT code. Each is under its method's name: the screened hybrid HSE06; DD-r²SCAN, which is r²SCAN with a share of 1/ε∞ = 0.22 of unscreened exact exchange; the middle-range hybrid HISS; or plain r²SCAN, whose gap is too narrow. The cell has 144 sites, on r²SCAN's lattice, with one mean-value k-point and smooth cutoffs centred on 510 eV (HSE06 and HISS) and 540 eV (DD-r²SCAN and r²SCAN). Each charge's start came from a search of many sites, shapes and spins in r²SCAN and HSE06, on an earlier build. HSE06 relaxed those starts. To find two states that a downhill path joins, one charge's structure is then given the other charge and relaxed. Each method relaxed both states at those spins, and followed each along the line through the minima, with closed shells kept unpolarised. Lower electronic states were searched for at both minima's structures, and not at the other points. The points take a looser SCF tolerance than the default, which moved a test's energy by under 0.2 meV. Where the carrier leaves its orbital on the defect, the difference of the two curves is extended as a straight line. Levels have Kumagai and Oba's correction (Phys. Rev. B 89, 195205), and count from that method's own band edges. The ions beyond the cell are added, as a second vibration that a point charge displaces, to the relaxation energies, Huang–Rhys factors, light, barriers and cross-sections. Cross-sections follow Alkauskas, Yan and Van de Walle (Phys. Rev. B 90, 075202), on each method's anharmonic curves. All take HSE06's electron–phonon coupling with the bands within 26 meV of the edge, uncorrected for the cell's charge, and a point charge's Sommerfeld factor at HSE06's harmonic mean mass. That analysis is by our own code. There is no spin–orbit coupling, dispersion term, vibrational entropy or narrowing of the gap by vibrations.", "lab_check": {"result": "This kind missed most of the marks that were set before it was compared with measurements. Only its levels passed. The figures are HSE06's, mostly for Si, Ge and GaN, and no gate oxide or silicon nitride was checked.", "levels": "Passed in HSE06 and DD-r²SCAN, and missed in the other two. 55 of 57 were found, and missed by 0.13 eV on average (10% of the gap), and by up to 0.67. DD-r²SCAN's missed by 0.13, HISS's by 0.18 and r²SCAN's by 0.28. Differences within a host missed by 0.14 eV, which is 90% of their mean size, though those over 0.2 eV had the right sign in 93% of pairs. The only three in oxides (Ga₂O₃ and ZnO) were all about 0.4 eV too shallow (34 to 71% of their depth). HSE06's gaps of GaN and AlN are 8% too narrow, and the other hybrids' 5 to 16% too wide. Oxides' gaps may be further off.", "relaxation_energies": "Missed. 20 were too large by 0.17 eV on average (53% of the measured mean), as an offset and not a factor, and the other hybrids' were larger still. In GaN about 0.07 eV of that comes from how the measured ones are defined. Changes within a host were good to 28%, and those over 0.1 eV had the right sign in 96% of pairs. Ten phonon energies were 37% too low, largely as they leave out the ions beyond the cell.", "light": "Missed. All 16 energies were too low, by 0.45 eV on average (17%; DD-r²SCAN's missed by 12% and HISS's by 11%) and by up to 1.3 in ZnO, though changes over 0.2 eV within a host all had the right sign. Ten widths in GaN were within 11% on average, but their order was unreliable.", "cross_sections": "Missed badly. 30 of 44 got a value. The 16 that release under three times their relaxation energy were off by a median factor of 10, and by up to 10⁵. The other 14 were off by a median factor of about 6,000, and by up to 10¹⁰ or more, nearly all too low, as were all 7 at attractive centres.", "barriers": "Missed. The cross-sections' own had a value for only 11, which missed by 0.02 eV on average, or as much as their size. Of the 16 classical barriers on the curves, 8 were under 0.1 eV, and the rest were 0.12 to 2.3 eV. So a high barrier or a small cross-section here doesn't show that the real capture is slow."}, "known_error": "A random sample, of 69 levels of 25 defects, was repeated in HSE06 in a cell about twice as large, at one k-point. In gaps over 2 eV the levels moved by 0.3% of the gap on average, the relaxation energies by 1.5% of their mean and the barriers by 5% of theirs. In narrower gaps those were 1.3%, 7% and 27%, the last mostly in a few cases. Cross-sections typically moved under twofold, but at worst by over 10⁵ (in Ge). By the later, fuller set of those repeats, about one in nine distances between the minima, and one in seven Huang–Rhys factors, moved by 10% or more. Searching 26 crossings in all coordinates changed their barriers by about 20% of their mean, and lowered 5 by over 0.1 eV. In a small cell, VASP's HSE06 repeated 172 sums of the two relaxation energies to 0.3% of their mean in the wider gaps, and to 0.5% in the narrower. In one more it ended in another electronic state, and was 55% higher. A barrier that rests on an extended curve is rough. Searching 61 defects again, with three times the random moves, found a lower state at 7 of their 183 stable charges (4%).", "definitions": "Q is the mass-weighted distance along the straight line from the higher charge's minimum (x = 0) to the lower's (x = 1). A charge's relaxation energy is its energy at the other's structure above its own minimum. Its phonon energy is from the cell's curvature along Q about that minimum, and its Huang–Rhys factor counts the phonons in its relaxation. A barrier on the curves is the least classical energy at which the two states meet, with the carrier at its band's edge. Tunnelling or a crossing off the line can make a real activation energy far lower, and a repulsive centre's field adds to it. Marcus's is (released − λ)²/4λ, for the mean relaxation energy λ, where the two are within twofold. A capture is inverted if it releases more than the final charge's relaxation energy. Light's energies are vertical ones, between the level and that band's edge. They're given where they lie in the gap and both charges keep the carrier on the defect, and don't show that it glows. A width is at half height, for a Gaussian. It takes one vibration along the line for all those in the cell, and so is narrower than they would give wherever soft and stiff ones both take part. A cross-section is for direct capture by many phonons alone, into one final structure, and is the coefficient over √(3kT/m), with the density-of-states mass. It leaves out capture through excited or hydrogen-like states, other vibrations, Auger capture and light, so a real one can be far larger. The carrier is taken to be in its band, though many oxides trap holes by themselves. A host's atom between the sites, with an empty site beside it, has sometimes just swung aside by about 1 Å, with its bonds whole. A small v is a vacancy.", "notes_with_values_in_HSE06_unless_they_name_another_method": ["In this host HSE06 traps a hole with no defect, about 0.11 eV from its band's edge. So a defect binds one only by as much as its level is deeper than that.", "Some of these results are doubtful; see the notes after them."], "band_gap_eV": {"HSE06": 5.72, "DD-r²SCAN": 6.58, "HISS": 6.58, "r²SCAN": 4.59}, "level_above_valence_band_eV": {"HSE06": 4.86, "DD-r²SCAN": 5.25, "HISS": 5.39, "r²SCAN": 4.11}, "distance_between_the_minima_u½Å": {"HSE06": 1.42, "DD-r²SCAN": 1.44, "HISS": 1.42, "r²SCAN": 1.37}, "longest_move_of_an_atom_Å": {"HSE06": 0.12, "DD-r²SCAN": 0.12, "HISS": 0.12, "r²SCAN": 0.11}, "part_of_each_relaxation_energy_from_ions_beyond_the_cell_eV": 0.28, "states": [{"charge": 1, "net_spin_μB": 0, "structure_in_HSE06": "One Si lies 0.52 Å from a 7-fold site of Hf, with 4 O at 1.64 to 1.72 Å. One Ta lies on a 7-fold site of Hf, with 7 O at 1.95 to 2.23 Å. Those two atoms are 3.83 Å apart.", "relaxation_energy_eV": {"HSE06": 0.87, "DD-r²SCAN": 0.93, "HISS": 0.98, "r²SCAN": 0.76}, "phonon_energy_meV": {"HSE06": 50, "DD-r²SCAN": 52, "HISS": 55, "r²SCAN": 47}, "Huang_Rhys_factor": {"HSE06": 15.0, "DD-r²SCAN": 16.0, "HISS": 16.0, "r²SCAN": 14.0}}, {"charge": 0, "net_spin_μB": 1, "structure_in_HSE06": "One Si lies 0.53 Å from a 7-fold site of Hf, with 4 O at 1.64 to 1.71 Å. One Ta lies on a 7-fold site of Hf, with 7 O at 2.01 to 2.26 Å. Those two atoms are 3.81 Å apart.", "relaxation_is_a_rough_one_from_an_extended_curve_in": "r²SCAN", "relaxation_energy_eV": {"HSE06": 0.8, "DD-r²SCAN": 0.88, "HISS": 0.94, "r²SCAN": 0.63}, "phonon_energy_meV": {"HSE06": 48, "DD-r²SCAN": 50, "HISS": 52, "r²SCAN": 42}, "Huang_Rhys_factor": {"HSE06": 14.0, "DD-r²SCAN": 15.0, "HISS": 16.0, "r²SCAN": 12.0}}], "electron_capture": {"reaction": "Si_Hf–Ta_Hf(+1) + e⁻ → Si_Hf–Ta_Hf(0)", "centre": "attractive", "energy_released_eV": {"HSE06": 0.86, "DD-r²SCAN": 1.33, "HISS": 1.19, "r²SCAN": 0.48}, "barrier_rests_on_an_extended_curve_in": "HSE06, DD-r²SCAN, HISS and r²SCAN", "barrier_on_the_curves_eV": {"HSE06": 0.0, "DD-r²SCAN": 0.07, "HISS": 0.02, "r²SCAN": 0.01}, "Marcus's_barrier_eV": {"HSE06": 0.0, "DD-r²SCAN": 0.05, "HISS": 0.01, "r²SCAN": 0.02}, "emitted_light_eV": {"HSE06": 0.07, "DD-r²SCAN": 0.45, "HISS": 0.25}, "absorbed_light_that_frees_the_carrier_eV": {"HSE06": 1.73, "DD-r²SCAN": 2.26, "HISS": 2.17, "r²SCAN": 1.24}, "doubts_on_the_cross_section": "A value over 2.7e-14 cm² passes what s-wave scattering allows at 300 K, so it only shows that the capture is very fast.", "direct_multiphonon_cross_section_at_300_K_cm²": {"HSE06": 5.9e-13, "DD-r²SCAN": 1.5e-13, "HISS": 3.7e-13, "r²SCAN": 4.1e-13}, "its_range_among_the_hybrids_in_decades": 0.6, "in_HSE06": {"coupling_eV_per_u½Å": 0.096, "coupling_taken_at": "Si_Hf–Ta_Hf(0)", "Sommerfeld_factor_at_300_K": 10.0, "coefficient_at_300_K_cm³_per_s": 5.5e-06, "cross_section_cm²": {"150 K": 1.2e-12, "450 K": 3.6e-13}, "its_activation_energy_near_300_K_eV": -0.03}}, "hole_capture": {"reaction": "Si_Hf–Ta_Hf(0) + h⁺ → Si_Hf–Ta_Hf(+1)", "centre": "neutral", "energy_released_eV": {"HSE06": 4.86, "DD-r²SCAN": 5.25, "HISS": 5.39, "r²SCAN": 4.11}, "barrier_on_the_curves_eV": {"HSE06": "over 2.5", "DD-r²SCAN": "over 2.5", "HISS": "over 2.5", "r²SCAN": "over 2.5"}, "Marcus's_barrier_eV": {"HSE06": "over 2.5", "DD-r²SCAN": "over 2.5", "HISS": "over 2.5", "r²SCAN": "over 2.5"}, "emitted_light_eV": {"HSE06": 3.99, "DD-r²SCAN": 4.32, "HISS": 4.41, "r²SCAN": 3.35}, "its_width_at_0_K_eV": {"HSE06": 0.54, "DD-r²SCAN": 0.56, "HISS": 0.58, "r²SCAN": 0.51}, "absorbed_light_that_frees_the_carrier_eV": {"HSE06": 5.65, "DD-r²SCAN": 6.13, "HISS": 6.32}, "doubts_on_the_cross_section": "In HSE06 the capture releases over three times its relaxation energy, where one vibration gives far too little, and other routes usually take over.", "direct_multiphonon_cross_section_at_300_K_cm²": {"HSE06": "under 1e-24", "DD-r²SCAN": "under 1e-24", "HISS": "under 1e-24", "r²SCAN": "under 1e-24"}, "in_HSE06": {"coupling_eV_per_u½Å": 0.0049, "coupling_taken_at": "Si_Hf–Ta_Hf(+1)", "Sommerfeld_factor_at_300_K": 1.0}}, "agreement_between_methods": {"the_level_lies": {"in the gap's upper half": "HSE06, DD-r²SCAN, HISS and r²SCAN"}, "the_lower_barrier_on_the_curves_is": {"the electron's": "HSE06, DD-r²SCAN, HISS and r²SCAN"}, "the_electron's_capture_is": {"inverted": "HSE06, DD-r²SCAN and HISS", "not inverted": "r²SCAN"}, "the_hole's_capture_is": {"inverted": "HSE06, DD-r²SCAN, HISS and r²SCAN"}, "range_of_λ_among_the_hybrids_as_percent_of_its_mean": 14}, "atoms_in_HSE06": {"orbital_that_takes_the_carrier": "By Löwdin's projections at x = 0.5 and one k-point, which can make like atoms differ, it has 66% on Ta1 (mostly d), and 2% on the half of the atoms that is furthest from the defect.", "bonds_and_near_distances_that_change_most_Å_from_+1_to_0": ["O9–Ta1 2.107 → 2.198", "Hf3–O5 2.259 → 2.174", "O7–Ta1 1.985 → 2.062", "O6–Ta1 1.984 → 2.061", "Hf1–O9 2.298 → 2.230", "O5–Ta1 1.946 → 2.010"], "columns": "atom | place at x = 0, in Å from the defect's middle | move to x = 1, in Å | moments at x = 0 and 1, in μB | Bader charges likewise", "nearest_atoms": ["Si1 | 1.36 -1.33 0.19 | 0.01 0.00 -0.01 | 0.00 0.01 | 3.27 3.27", "Ta1 | -1.36 1.33 -0.19 | 0.03 0.00 -0.01 | 0.00 0.69 | 3.12 2.70", "O1 | 2.63 -2.33 0.48 | 0.01 0.00 0.00 | 0.00 0.00 | -1.53 -1.53", "O2 | 1.96 0.04 -0.54 | 0.03 -0.01 -0.01 | 0.00 0.01 | -1.55 -1.55", "O3 | 0.35 -2.23 -0.82 | 0.01 -0.02 0.01 | 0.00 0.00 | -1.56 -1.57", "O4 | 1.42 -0.73 1.79 | 0.01 0.00 -0.01 | 0.00 0.00 | -1.52 -1.53", "O5 | -0.96 0.04 1.22 | -0.04 -0.01 0.10 | 0.00 0.02 | -1.32 -1.35", "O6 | -2.51 2.79 0.52 | -0.02 0.04 0.04 | 0.00 0.03 | -1.33 -1.35", "O7 | -3.05 0.31 -0.46 | -0.03 -0.05 -0.02 | 0.00 0.02 | -1.32 -1.34", "O8 | -0.50 0.09 -1.54 | 0.04 -0.03 -0.03 | 0.00 0.02 | -1.33 -1.34", "O9 | 0.14 2.47 -1.11 | 0.09 0.03 -0.08 | 0.00 0.03 | -1.38 -1.40", "O10 | -2.18 2.09 -2.01 | 0.02 -0.01 0.00 | 0.00 0.01 | -1.34 -1.35", "O11 | -0.23 2.40 1.40 | 0.02 0.03 0.02 | 0.00 0.02 | -1.38 -1.39", "O12 | -0.37 -2.90 1.57 | 0.00 0.00 0.01 | 0.00 0.00 | -1.36 -1.36", "Hf1 | 1.23 0.90 -2.40 | -0.01 0.01 -0.01 | 0.00 0.02 | 2.78 2.77", "Hf2 | -4.26 -1.23 0.26 | 0.01 0.01 -0.01 | 0.00 0.02 | 2.78 2.75", "Hf3 | -1.81 -1.68 2.41 | 0.01 0.02 0.00 | 0.00 0.01 | 2.78 2.78"]}, "curves_in_HSE06": {"columns": "x | Q in u½Å | the cell's energy in eV above its own minimum, of Si_Hf–Ta_Hf(+1) | of Si_Hf–Ta_Hf(0). Brackets mark a point that the curve leaves out, as one charge's electrons are changing their state there or before it, and a dash one that wasn't obtained.", "points": ["-1.99 | -2.83 | 2.611 | –", "-1.48 | -2.10 | 1.409 | –", "-0.98 | -1.39 | 0.607 | –", "-0.48 | -0.68 | 0.144 | (0.941)", "0.00 | 0.00 | 0.000 | 0.511", "0.25 | 0.35 | 0.038 | 0.296", "0.50 | 0.71 | 0.150 | 0.134", "0.75 | 1.06 | 0.334 | 0.034", "1.00 | 1.42 | 0.590 | 0.000", "1.51 | 2.14 | 1.328 | 0.143", "2.04 | 2.90 | 2.401 | 0.601", "2.59 | 3.68 | 3.814 | 1.400", "3.17 | 4.49 | 5.635 | 2.600"]}, "host_crystal": {"primitive_cell_Å": ["5.1136 0.0000 -0.0068", "0.0000 5.1816 0.0000", "-0.8647 0.0000 5.2237"], "supercell_matrix": [[-1, 2, -1], [1, 2, 1], [2, -1, -1]], "nearest_image_Å": 12.4, "means_over_directions_in_r²SCAN": {"optical_permittivity": 4.55, "static_permittivity": 17.6, "mean_longitudinal_optical_phonon_meV": 83}, "masses_of_one_band_and_valley_in_HSE06": {"electron": {"density_of_states": 1.6, "harmonic_mean": 1.3}, "hole": {"density_of_states": 3.1, "harmonic_mean": 2.7}}}, "notes_on_the_results": {"notes_with_values_in_HSE06_unless_they_name_another_method": ["This Si_Hf–Ta_Hf(0) lies 0.17 eV above the lowest that was found at that charge, and so is metastable. The level between the two charges' lowest states is at 4.69 eV from the valence band's edge."]}, "run_times": ["HSE06 relaxation and search for lower electronic states in our DFT code, 4 runs (144 atoms): 31 to 53 s each on one H100.", "HSE06 in our DFT code: both charges' relaxations, the points of both curves, and the searches for lower electronic states (144 atoms): 255 s on one H100.", "HSE06 relaxation of the perfect supercell, and band edges in the primitive cell, in our DFT code (144 atoms): 19 s on one H200.", "HSE06 electron–phonon couplings with the band edges in our DFT code (144 atoms): 164 s on one H100.", "DD-r²SCAN in our DFT code: both charges' relaxations, the points of both curves, and the searches for lower electronic states (144 atoms): 358 s on one H100.", "DD-r²SCAN relaxation of the perfect supercell, and band edges in the primitive cell, in our DFT code (144 atoms): 17 s on one H200.", "HISS in our DFT code: both charges' relaxations, the points of both curves, and the searches for lower electronic states (144 atoms): 367 s on one H100.", "HISS relaxation of the perfect supercell, and band edges in the primitive cell, in our DFT code (144 atoms): 49 s on one H200.", "r²SCAN in our DFT code: both charges' relaxations, the points of both curves, and the searches for lower electronic states (144 atoms): 1,233 s on 32 vCPUs (Intel Xeon 6975P-C).", "r²SCAN relaxation of the perfect supercell, and band edges in the primitive cell, in our DFT code (144 atoms): 20 s on 32 vCPUs (AMD EPYC)."]}